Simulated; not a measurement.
{"formula": "Ge2As2O7", "space_group": "P-1", "property": "spin–orbit splittings at the band edges", "method": {"name": "r²SCAN with spin–orbit coupling", "program": "dft", "known_error": "In our tests on 11 semiconductors with no atom heavier than tellurium, r²SCAN's split-off energies were typically 5% under the measured ones (in Carrier and Wei, arXiv:cond-mat/0403409), while its gaps are usually too narrow, and its spin splittings have had only one test against measurement (Sakano et al., arXiv:1205.3005)."}, "notes": ["The bands, and so the gap, were made self-consistent with spin–orbit coupling, with no atom moved.", "The crystal has an inversion, which with time reversal keeps every level twofold, so no band's spins are split.", "Coordinates of k are in the reciprocal axes of the conventional cell.", "The remaining notes are on the crystal's structure and ground state.", "The gap in r²SCAN is typically 20 to 30% too narrow, by our tests."], "structure": {"cell": {"a": 7.208, "b": 7.576, "c": 13.385, "alpha": 85.92, "beta": 80.72, "gamma": 80.21}, "sites": [["Ge", "2i", 0.0601, 0.4609, 0.1354], ["Ge", "2i", 0.2482, 0.8084, 0.6025], ["Ge", "2i", 0.2961, 0.9676, 0.7953], ["Ge", "2i", 0.332, 0.6142, 0.3979], ["As", "2i", 0.0765, 0.2085, 0.6442], ["As", "2i", 0.0848, 0.7982, 0.9955], ["As", "2i", 0.19, 0.2698, 0.334], ["As", "2i", 0.4097, 0.3606, 0.8186], ["O", "2i", 0.051, 0.2468, 0.0975], ["O", "2i", 0.0753, 0.0673, 0.7602], ["O", "2i", 0.0651, 0.6845, 0.647], ["O", "2i", 0.1553, 0.3991, 0.8257], ["O", "2i", 0.1683, 0.0289, 0.5594], ["O", "2i", 0.1701, 0.7944, 0.3555], ["O", "2i", 0.2088, 0.4334, 0.2283], ["O", "2i", 0.1786, 0.5726, 0.0299], ["O", "2i", 0.2227, 0.422, 0.4232], ["O", "2i", 0.2889, 0.8368, 0.909], ["O", "2i", 0.3973, 0.686, 0.507], ["O", "2i", 0.3911, 0.8193, 0.6971], ["O", "2i", 0.4435, 0.1228, 0.8075], ["O", "2i", 0.4539, 0.417, 0.6862]], "relaxed_in": "r²SCAN", "starting_structure": "a calculated one from the Alexandria database"}, "values": {"r²SCAN_gap_without_the_coupling_eV": 4.34, "r²SCAN_gap_with_the_coupling_eV": 4.34, "valence_top_at": "near k = (0.21, 0.42, 0.33)", "conduction_bottom_at": "near k = (0.5, 0.27, 0.54)", "valence_spin_splitting_meV": 0, "valence_spin_splitting_coefficient_α_eV_Å": 0, "conduction_spin_splitting_meV": 0, "conduction_spin_splitting_coefficient_α_eV_Å": 0}, "ground_state": {"method": "r²SCAN", "program": "dft", "energy_above_hull_meV_per_atom": 76, "magnetic_order": "none"}, "notes_on_the_results": {"notes": ["Without the coupling, neither edge is a threefold level that lies clear of the other bands, so no split-off energy is given."]}, "run_times": {"this_property": ["r²SCAN+SOC single point with band energies (44 atoms, 18 k-points, with a search for the band edges over many further k-points): 83 s on 16 vCPUs (Intel Xeon)."]}}